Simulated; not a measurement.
{"formula": "Fe2(OH)3Cl", "space_group": "P2_1/c", "property": "refractive index and optical absorption", "method": {"name": "r²SCAN+U by independent particles, moved to HSE06's gap, without excitons, local fields, phonons or spin–orbit coupling", "program": "dft", "known_error": "We have no test on magnets, and in our tests on 54 other crystals with direct gaps over 1.2 eV, it missed the refractive index measured below the gap by 3% on average."}, "notes": ["In a magnet one shift for all transitions is crude, and those within an ion's own shell, which colour many such crystals, are missing.", "The onsets share the error of HSE06's gap. In our tests on 44 magnetic insulators of 3d metals, HSE06 missed the measured gap, mostly an edge of absorption, by 0.7 eV on average, and was usually too wide.", "The remaining notes are on the crystal's structure and ground state.", "In our tests on oxides, the gap in r²SCAN with a U missed measured ones by 0.5 eV on average, and was about as often too wide as too narrow.", "r²SCAN+U can choose the wrong magnetic order, or give one to a crystal that really has none.", "With a U, an order of the d orbitals can distort a crystal far more than it really does."], "structure": {"cell": {"a": 6.996, "b": 9.334, "c": 6.311, "beta": 90.49}, "sites": [["Fe", "2a", 0, 0, 0], ["Fe", "2b", 0.5, 0, 0], ["Fe", "4e", 0.2497, 0.247, 0.3073], ["O", "4e", 0.0554, 0.2203, 0.0673], ["O", "4e", 0.2395, 0.0201, 0.8211], ["O", "4e", 0.4508, 0.215, 0.0457], ["H", "4e", 0.0508, 0.714, 0.9229], ["H", "4e", 0.2422, 0.519, 0.1795], ["H", "4e", 0.4428, 0.7197, 0.938], ["Cl", "4e", 0.2569, 0.5355, 0.8131]], "relaxed_in": "r²SCAN+U (U = 2.5 eV on Fe)", "starting_structure": "a measured one from the Crystallography Open Database"}, "values": {"refractive_index_at_long_wavelengths": 1.74, "electronic_permittivity": 3.04, "refractive_index_at_589_nm": 1.77, "refractive_index_at_589_nm_by_polarisation": {"along a": 1.76, "along c": 1.78, "along b": 1.78}, "birefringence_at_long_wavelengths": 0.013, "birefringence_at_589_nm": 0.014, "abbe_number": 37, "onset_of_direct_absorption_at_1_per_μm_eV": 3.88, "onset_above_band_gap_eV": 0.53, "onset_of_direct_absorption_at_10_per_μm_eV": 6.14, "direct_absorption_at_589_nm_per_μm": 0, "efficiency_of_an_ideal_solar_cell_0.5_μm_thick_by_direct_absorption_percent": 0.1}, "ground_state": {"method": "r²SCAN+U", "program": "dft", "energy_above_hull_meV_per_atom": 0, "magnetic_order": "ferrimagnetic"}, "notes_on_the_results": {"notes": ["Every transition is moved up by 0.51 eV, which makes the least direct gap 3.35 eV, as in HSE06. That is also its band gap.", "The transition across r²SCAN+U's least direct gap, at Γ, is forbidden or nearly so: its Kane energy 2|p|²/m is under 0.01 eV. The first transition at that point whose mean Kane energy is 1 eV or more lies 2.74 eV higher.", "Direct absorption that is under 1 per μm, but can still matter in a thick piece, begins at the least direct gap of 3.35 eV.", "Some polarisation reaches 1 per μm at 3.87 eV, and each has done so by 4.11 eV. But they don't all reach it at once until 4.62 eV.", "Up to 10 eV, the mean ε₂, smoothed by 0.1 eV, has peaks of 2.8 at 7.6 eV and 3.0 at 9.2 eV.", "The remaining notes are on the crystal's structure and ground state.", "The crystal's relaxation began in space group Pnma with 36 atoms in the primitive cell, and didn't keep that symmetry.", "Its opposed Fe moments are equal, as in an antiferromagnet, and it counts as ferrimagnetic only because no symmetry relates their sites."]}, "run_times": {"this_property": ["HSE06 single point with band energies (36 atoms, 24 k-points, bands at 6 k-points, spin-polarised): 2.5 min on 16 vCPUs (AMD EPYC).", "r²SCAN+U single point with independent-particle optics (36 atoms, 96 k-points, 48-point k-mesh for the optics, 255 bands, k·p interpolation between the k-points, spin-polarised): 3.3 min on 16 vCPUs (AMD EPYC).", "r²SCAN+U single point with independent-particle optics (36 atoms, 96 k-points, 1 k-point for the optics, 93 empty bands, spin-polarised): 6.2 min on 16 vCPUs (AMD EPYC).", "Together these used 3.2 vCPU-hours."]}}